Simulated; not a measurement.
{"formula": "K3ZrIr2O9", "space_group": "P6_3/mmc", "property": "band gap", "method": {"name": "HSE06, without phonons or spin–orbit coupling", "program": "dft", "known_error": "In our one test on a magnet of a 4d or 5d metal HSE06's gap was about 2 eV wider than the measured one, and in 44 magnetic insulators of 3d metals it missed by 0.7 eV on average."}, "notes": ["Whether the gap is direct is judged in the zone of the magnetic cell, which is twice as large as the crystal's primitive cell and folds its bands.", "HSE06 with spin–orbit coupling isn't set up here for magnets.", "Spin–orbit coupling, which is left out, may change this gap.", "An atomic sphere holds only a third to three quarters of a 4d or 5d ion's spin.", "The remaining notes are on the crystal's structure and ground state.", "Without a U, r²SCAN can turn an insulating oxide or halide with moments into a metal.", "The magnetic orders were compared without spin–orbit coupling, which is strong on Ir, and can change which is lowest.", "r²SCAN can give a metal moments that are too large, or that the real one lacks, and can choose the wrong order."], "caution": "Some of these results are doubtful; see the notes after them.", "structure": {"cell": {"a": 5.77, "c": 14.242}, "sites": [["K", "2b", 0, 0, 0.25], ["K", "4f", "1/3", "2/3", 0.1017], ["Zr", "2a", 0, 0, 0], ["Ir", "4f", "1/3", "2/3", 0.6535], ["O", "6h", 0.5239, 0.0478, 0.25], ["O", "12k", 0.1727, 0.3454, 0.5814]], "relaxed_in": "r²SCAN", "starting_structure": "a guess, made by putting other elements into another crystal's structure, and relaxing or resizing it with learned potentials"}, "values": {"band_gap_eV": 0.19, "gap_type": "indirect", "least_direct_gap_eV": 0.57, "band_gap_with_spin_orbit_eV": null, "sizes_of_the_largest_moments_within_atomic_spheres_μB": {"Ir": 0.93, "O": 0.21}}, "ground_state": {"method": "r²SCAN", "program": "dft", "energy_above_hull_meV_per_atom": 11, "band_gap_eV": 0.0, "band_gap_with_spin_orbit_eV": 0.0, "magnetic_order": "antiferromagnetic"}, "notes_on_the_results": {"notes": ["HSE06 can hold up moments and open a false gap in a compound of a 4d or 5d metal that is really a metal, as many ruthenates and molybdates are.", "The remaining notes are on the crystal's structure and ground state.", "In its magnetic order, a distortion shifts atoms by up to 0.02 Å, which is averaged out in the structure that is given."]}, "run_times": {"this_property": ["HSE06 single point with band energies, 3 runs (60 atoms, 8 k-points, spin-polarised): from 2.6 min to 2.9 min (both of those: bands at 5 k-points) on 32 vCPUs (Intel Xeon), summing to 8.2 min.", "PBEsol+U single point, 6 runs (60 atoms, 4 k-points, spin-polarised): 28 to 40 s each on 4 vCPUs (Intel Xeon), summing to 3.4 min.", "PBEsol+U search for the lowest filling of the orbitals (60 atoms, 4 k-points, spin-polarised, light settings): 5.0 min on 16 vCPUs (Intel Xeon).", "Together these used 5.9 vCPU-hours."]}}